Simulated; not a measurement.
{"formula": "Rb3NdTb2Se6", "space_group": "C2/m", "property": "band gap", "method": {"name": "HSE06, without phonons or spin–orbit coupling", "program": "our DFT code", "known_error": "In our tests on six semiconductors with 4f electrons in the core, HSE06's gap was narrower than the measured one, mostly an edge of absorption, by 0.35 eV on average and by up to 0.6."}, "notes": ["HSE06's band edges were sought on its k-mesh, at points where the ground state's bands lie at or near their edges, and where its own levels pointed to a narrower gap. So a place that symmetry doesn't fix is usually taken from those bands, and is only rough.", "Real 4f levels can lie within the gap, and absorb light below it.", "Coordinates of k are in the reciprocal axes of the conventional cell.", "The remaining notes are on the crystal's structure and ground state.", "Nd and Tb are calculated as trivalent, with their 4f electrons held in the core, so those moments and levels are left out. Their PAW files are pslibrary's, regenerated with an added f projector that was set by agreement with VASP."], "structure": {"cell": {"a": 7.362, "b": 12.751, "c": 8.276, "beta": 107.26}, "sites": [["Rb", "2a", 0, 0, 0], ["Rb", "4g", 0, 0.335, 0], ["Nd", "2d", 0, 0.5, 0.5], ["Tb", "4h", 0, 0.1669, 0.5], ["Se", "4i", 0.2259, 0, 0.6995], ["Se", "8j", 0.2371, 0.3297, 0.7002]], "relaxed_in": "r²SCAN+rVV10", "starting_structure": "a calculated one from the Alexandria database"}, "values": {"band_gap_eV": 2.67, "gap_type": "indirect", "valence_top_at": "Γ", "conduction_bottom_at": "zone-boundary point k = (0, 1, 0)", "least_direct_gap_eV": 3.14, "least_direct_gap_at": "near k = (0.5, 0.39, −0.47)"}, "ground_state": {"method": "r²SCAN+rVV10", "program": "our DFT code", "energy_above_hull_meV_per_atom": 2, "band_gap_eV": 2.19, "magnetic_order_without_4f_moments": "none"}, "run_times": {"this_property": ["Our DFT code, HSE06 single point with band energies (12 atoms, 3×3×3 k-mesh, bands at 6 k-points): 3.5 min on 16 vCPUs (Intel Xeon)."]}}